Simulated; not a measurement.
{"material": "amorphous Pr₀.₆Sc₀.₄O₁.₅ on 4H-SiC", "family": "amorphous insulators on GaN and silicon carbide", "design": {"channel": "4H-SiC", "host": "Pr", "guest": "Sc", "share": 0.4, "nitrogen": 0}, "what": "one cell of amorphous Pr₀.₆Sc₀.₄O₁.₅", "formula": "Pr24Sc16O60", "method": "Quenched from the melt with the learned potential PET-MAD, which also gave the vibrations, and relaxed with its cell in r²SCAN (our DFT code). The gap with vibrations is from one snapshot, so its difference from the gap at rest is noisy. A gap is at Γ. It passes over one filled level for every 20 anions, and up to as many empty ones that are spread over fewer than ten atoms. The optical permittivity is from r²SCAN in VASP.", "check_against_measurements": {"summary": "Barriers for holes were compared with 18 photoemission values from three groups, mostly of simple oxides on GaN. A change of insulator within one group's values was 0.63 eV off, against 1.03 eV for predicting no change, but among the metal oxides alone it was hardly better than predicting no change. Barriers for electrons failed the same check (1.6 eV off, no better than no change), and oxynitrides, the interface's own dipole and the other properties are unchecked.", "properties": {"barrier for holes": {"bar": "missed, with an error in a change of 0.63 eV, where 0.5 was allowed and predicting no change gives 1.03", "least_change_taken_as_resolved": "0.65 eV"}}, "failed": {"barrier for electrons": "an error in a change of 1.63 eV, against a bar of 0.50 and 1.60 for predicting no change"}}, "known_limit": "Against 12 measured cases on GaN and SiC, ten of this method's conduction edges were within about 0.8 eV, as often high as low. MgO's was about 3 eV too low, and that of an oxide of Al and Ti 1.5 eV too high. So a change in the barrier for electrons between insulators was no better than predicting none. Where our DFT code holds a lanthanide's 4f shell in the core, it uses pslibrary's PAW files with an added f projector. That projector was set by agreement with VASP, so a repeat in VASP isn't wholly independent.", "caveats": ["The learned potential treated Pr as La. DFT has Pr with its 4f shell in the core, so the edges leave out any 4f levels.", "By our own rule, a cell is partly crystallised if its cations' strongest Bragg peak is over half a perfect crystal's. Glassy ones have 0.15 to 0.4 of it, and some lie between.", "The hybrid's gaps of these glasses can miss those of real films by about 2 eV either way. Silica's is 9.9 eV against a measured 8.9 (Afanas'ev and Stesmans, 2000), and MgO's barriers on GaN are 2.3 eV for holes and 0.1 for electrons, against a measured 1.2 and 2.8 (Supardan and colleagues, 2019)."], "quench_ps": 14.1, "partly_crystallised": false, "density_g_cm3": 5.102, "optical_permittivity_zz": 3.9, "gap_ev": {"r2scan": 3.726, "hse06": 4.713, "dielectric_dependent_pbe0": 5.508, "dielectric_dependent_pbe0_with_vibrations": 5.445}, "cations": {"Pr": {"anions_around": 6.292, "median_bond_angstrom": 2.432}, "Sc": {"anions_around": 5.375, "median_bond_angstrom": 2.084}}, "largest_force_left_ev_angstrom": 0.038, "structure_from_learned_potential": {"lattice_angstrom": [[11.84, 0.0, 0.0], [0.0, 11.84, 0.0], [0.0, 0.0, 11.84]], "sites_fractional": [["Sc", 0.9922, 0.7697, 0.3656], ["Sc", 0.9712, 0.8242, 0.8638], ["O", 0.8781, 0.9591, 0.8086], ["Pr", 0.4533, 0.7137, 0.4821], ["Pr", 0.7808, 0.3966, 0.1249], ["O", 0.3065, 0.5886, 0.5554], ["Sc", 0.6334, 0.4903, 0.5939], ["Pr", 0.7065, 0.8166, 0.9689], ["O", 0.6505, 0.61, 0.4675], ["O", 0.4882, 0.0765, 0.7031], ["Sc", 0.8728, 0.6633, 0.1573], ["O", 0.8873, 0.53, 0.0498], ["Sc", 0.4452, 0.3398, 0.9982], ["Pr", 0.233, 0.5417, 0.9832], ["O", 0.0398, 0.9027, 0.4699], ["O", 0.52, 0.2139, 0.9087], ["O", 0.7295, 0.2129, 0.0616], ["Sc", 0.0882, 0.7751, 0.0737], ["O", 0.774, 0.5295, 0.6702], ["O", 0.3998, 0.2723, 0.1426], ["Pr", 0.1685, 0.0436, 0.0978], ["Pr", 0.2207, 0.2189, 0.7926], ["Sc", 0.8051, 0.2278, 0.5597], ["O", 0.7071, 0.3652, 0.4984], ["O", 0.3644, 0.0639, 0.4757], ["O", 0.0679, 0.6694, 0.9337], ["O", 0.7796, 0.1812, 0.7197], ["O", 0.3255, 0.9523, 0.2085], ["Pr", 0.6739, 0.0049, 0.6779], ["O", 0.6169, 0.4305, 0.9773], ["Sc", 0.4645, 0.7322, 0.8106], ["O", 0.9095, 0.7981, 0.0462], ["Pr", 0.3954, 0.4469, 0.2587], ["O", 0.597, 0.4894, 0.2195], ["Pr", 0.9283, 0.5444, 0.8647], ["Pr", 0.6558, 0.255, 0.3401], ["Sc", 0.9649, 0.3157, 0.7453], ["Sc", 0.8993, 0.9353, 0.1625], ["O", 0.4674, 0.2945, 0.3834], ["Pr", 0.7296, 0.7271, 0.6596], ["O", 0.9828, 0.1012, 0.1034], ["O", 0.7886, 0.895, 0.5663], ["Sc", 0.5675, 0.5684, 0.054], ["Pr", 0.8844, 0.1224, 0.9325], ["Pr", 0.4644, 0.0298, 0.8994], ["Pr", 0.4397, 0.8052, 0.1598], ["O", 0.4151, 0.5022, 0.0648], ["O", 0.3013, 0.8342, 0.54], ["O", 0.0269, 0.1657, 0.7846], ["O", 0.576, 0.0856, 0.2703], ["O", 0.0804, 0.8361, 0.7316], ["O", 0.9299, 0.3446, 0.5835], ["O", 0.6939, 0.6743, 0.1193], ["O", 0.5202, 0.7137, 0.9715], ["O", 0.3705, 0.8758, 0.7878], ["O", 0.533, 0.6323, 0.6787], ["O", 0.844, 0.8109, 0.2791], ["Pr", 0.8732, 0.4896, 0.4616], ["Pr", 0.6662, 0.314, 0.8284], ["O", 0.1009, 0.9078, 0.9566], ["O", 0.8589, 0.3422, 0.8792], ["Sc", 0.6728, 0.0692, 0.1277], ["O", 0.9173, 0.1226, 0.493], ["O", 0.2744, 0.0636, 0.921], ["O", 0.6662, 0.1313, 0.4999], ["O", 0.0657, 0.904, 0.2062], ["Sc", 0.6634, 0.632, 0.2945], ["Sc", 0.2098, 0.9265, 0.8152], ["O", 0.3041, 0.3013, 0.6459], ["O", 0.8014, 0.0472, 0.2586], ["O", 0.3307, 0.6279, 0.8327], ["O", 0.5605, 0.9524, 0.0549], ["O", 0.6178, 0.845, 0.7945], ["O", 0.2201, 0.4911, 0.194], ["O", 0.9693, 0.6577, 0.4944], ["O", 0.8497, 0.315, 0.3003], ["O", 0.8376, 0.7188, 0.8255], ["O", 0.3819, 0.6517, 0.2949], ["Pr", 0.4592, 0.2234, 0.5692], ["Pr", 0.969, 0.1597, 0.3093], ["O", 0.1683, 0.123, 0.2861], ["O", 0.0353, 0.6746, 0.2112], ["O", 0.2154, 0.032, 0.688], ["O", 0.7872, 0.9832, 0.0371], ["Pr", 0.3622, 0.4824, 0.7074], ["O", 0.0808, 0.4217, 0.7993], ["Pr", 0.6897, 0.935, 0.3907], ["Pr", 0.9877, 0.9998, 0.6325], ["Sc", 0.386, 0.9602, 0.6145], ["Pr", 0.1533, 0.706, 0.5817], ["O", 0.5401, 0.3793, 0.6825], ["O", 0.5755, 0.7868, 0.3127], ["O", 0.1644, 0.7389, 0.386], ["O", 0.5405, 0.885, 0.5555], ["Pr", 0.3834, 0.1352, 0.2818], ["O", 0.248, 0.7225, 0.1046], ["O", 0.3171, 0.3724, 0.8939], ["Sc", 0.2085, 0.6445, 0.2525], ["Pr", 0.2103, 0.9397, 0.3862], ["O", 0.8169, 0.5603, 0.2833]]}, "structure_after_r2scan": {"lattice_angstrom": [[11.584, -0.139, -0.343], [-0.139, 12.242, 0.335], [-0.343, 0.335, 11.635]], "sites_fractional": [["Sc", 0.0155, 0.7725, 0.3603], ["Sc", 0.9641, 0.8286, 0.8539], ["O", 0.8851, 0.9704, 0.7841], ["Pr", 0.4353, 0.7035, 0.4716], ["Pr", 0.7876, 0.3638, 0.0829], ["O", 0.3001, 0.5759, 0.55], ["Sc", 0.6491, 0.4878, 0.5945], ["Pr", 0.6973, 0.8098, 0.9732], ["O", 0.6132, 0.6065, 0.4794], ["O", 0.5128, 0.0739, 0.7006], ["Sc", 0.8533, 0.6596, 0.1782], ["O", 0.8102, 0.5494, 0.0499], ["Sc", 0.4293, 0.3418, 0.9902], ["Pr", 0.2165, 0.5498, 0.9644], ["O", 0.0414, 0.9245, 0.4328], ["O", 0.4672, 0.2151, 0.8882], ["O", 0.7218, 0.1875, 0.0066], ["Sc", 0.0789, 0.7683, 0.0763], ["O", 0.7903, 0.5588, 0.6654], ["O", 0.3759, 0.2698, 0.1325], ["Pr", 0.1728, 0.0333, 0.0965], ["Pr", 0.245, 0.2076, 0.8028], ["Sc", 0.8271, 0.2459, 0.5797], ["O", 0.7364, 0.3857, 0.5046], ["O", 0.3812, 0.055, 0.4772], ["O", 0.0479, 0.6804, 0.9338], ["O", 0.7894, 0.1865, 0.7399], ["O", 0.3409, 0.9469, 0.2115], ["Pr", 0.7015, 0.0165, 0.6659], ["O", 0.6039, 0.408, 0.9745], ["Sc", 0.4476, 0.7334, 0.807], ["O", 0.8961, 0.7871, 0.0547], ["Pr", 0.3859, 0.4321, 0.2438], ["O", 0.5982, 0.4677, 0.2231], ["Pr", 0.8918, 0.5676, 0.8705], ["Pr", 0.6644, 0.2783, 0.3465], ["Sc", 0.9849, 0.3468, 0.7916], ["Sc", 0.9048, 0.926, 0.156], ["O", 0.4629, 0.2887, 0.377], ["Pr", 0.6981, 0.7419, 0.6562], ["O", 0.9833, 0.0857, 0.1082], ["O", 0.7996, 0.8931, 0.5585], ["Sc", 0.5784, 0.5518, 0.055], ["Pr", 0.8951, 0.1084, 0.9185], ["Pr", 0.474, 0.0194, 0.8931], ["Pr", 0.4438, 0.7927, 0.1532], ["O", 0.4153, 0.4983, 0.0536], ["O", 0.315, 0.8323, 0.557], ["O", 0.0586, 0.2148, 0.8629], ["O", 0.5966, 0.1192, 0.2505], ["O", 0.0791, 0.8338, 0.7297], ["O", 0.9521, 0.3581, 0.6212], ["O", 0.6629, 0.6818, 0.144], ["O", 0.5128, 0.7, 0.9662], ["O", 0.3658, 0.8846, 0.7865], ["O", 0.5226, 0.6392, 0.692], ["O", 0.851, 0.806, 0.2831], ["Pr", 0.9018, 0.5145, 0.5013], ["Pr", 0.6486, 0.2861, 0.8323], ["O", 0.0878, 0.9088, 0.9552], ["O", 0.8482, 0.3667, 0.8909], ["Sc", 0.6837, 0.0634, 0.1204], ["O", 0.9195, 0.1406, 0.5028], ["O", 0.2844, 0.0445, 0.927], ["O", 0.6699, 0.1653, 0.5189], ["O", 0.076, 0.8875, 0.201], ["Sc", 0.6399, 0.6124, 0.3064], ["Sc", 0.2035, 0.932, 0.8173], ["O", 0.3087, 0.302, 0.6443], ["O", 0.8095, 0.0252, 0.252], ["O", 0.3002, 0.639, 0.798], ["O", 0.5639, 0.9414, 0.0632], ["O", 0.6039, 0.8613, 0.7918], ["O", 0.2053, 0.4925, 0.1804], ["O", 0.0013, 0.6754, 0.5076], ["O", 0.8464, 0.2831, 0.2591], ["O", 0.8142, 0.7393, 0.825], ["O", 0.3947, 0.6244, 0.2889], ["Pr", 0.4561, 0.2202, 0.5662], ["Pr", 0.975, 0.1402, 0.3067], ["O", 0.1802, 0.1108, 0.2821], ["O", 0.0305, 0.6647, 0.2204], ["O", 0.1724, 0.0495, 0.7013], ["O", 0.7877, 0.9736, 0.024], ["Pr", 0.3707, 0.4759, 0.7057], ["O", 0.0633, 0.4815, 0.8319], ["Pr", 0.7058, 0.9072, 0.3776], ["Pr", 0.9966, 0.9859, 0.6063], ["Sc", 0.4281, 0.9458, 0.6102], ["Pr", 0.1758, 0.7031, 0.6138], ["O", 0.5477, 0.3798, 0.6748], ["O", 0.5668, 0.7799, 0.3197], ["O", 0.1948, 0.7427, 0.3823], ["O", 0.5617, 0.8761, 0.5466], ["Pr", 0.4009, 0.1308, 0.2738], ["O", 0.2457, 0.7188, 0.103], ["O", 0.2981, 0.3878, 0.8802], ["Sc", 0.2127, 0.6342, 0.2525], ["Pr", 0.2306, 0.9359, 0.3822], ["O", 0.8068, 0.5758, 0.326]]}, "run_times": ["r²SCAN and HSE06 on the channel's crystal in our DFT code (8 atoms): 8 s on 16 vCPUs (Intel Xeon).", "melt, quench and vibrations of the glass with PET-MAD, 6 runs (100 atoms): 1,997 to 2,659 s each on 4 vCPUs (AMD EPYC).", "r²SCAN relaxation of the glass in our DFT code, 6 runs (100 atoms): 139 to 370 s each on 16 vCPUs (AMD EPYC, Intel Xeon).", "levels of the glass in our DFT code, once with HSE06 and twice with dielectric-dependent PBE0, 6 runs (100 atoms): 253 to 613 s each on 16 vCPUs (AMD EPYC, Intel Xeon).", "melt and quench of the insulator on the channel with PET-MAD, 10 runs (275 atoms): 753 to 2,387 s each on 16 vCPUs (AMD EPYC, Intel Xeon).", "r²SCAN relaxation of the stack in our DFT code, 10 runs (371 atoms): 237 to 922 s each on 16 vCPUs (AMD EPYC, Intel Xeon)."]}